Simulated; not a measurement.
{"formula": "Na2Bi(CO3)(PO4)", "space_group": "P2_1/m", "property": "relaxed structure and formation energy", "method": {"name": "r²SCAN", "program": "dft", "known_error": "On oxides and halides in our tests, it missed measured formation enthalpies by 0.07 eV per atom and volumes by 1% on average. Its competing phases and elements may have used any of our builds. Put on one zero, their energies agreed within 0.13 meV per atom in nine of ten, but about one magnetic run in fifty ended in another state."}, "notes": ["A learned potential took the relaxation's first steps, and DFT finished it. No distortion of lower symmetry was looked for, except any that an order of spins or orbitals brings, so the crystal may be unstable against one.", "The values with spin–orbit coupling rest on a further run, with no atom moved. All the others leave it out. In our tests on four compounds of Pb, formation energies lay 0.12 eV per atom below measured enthalpies on average without the coupling, and 0.03 below with it.", "The hull is built from a list of measured and predicted phases of these elements, in the same method. Most of those were relaxed by a learned potential and then loosely by DFT, which in a few left the potential's cell as it was.", "Without spin–orbit coupling, which lowers free atoms of Tl, Pb, Bi and Po, the cohesive energy is too high.", "A label such as O1 counts that element's sites, in the structure's order.", "Our list of phases has no other structure of this formula, so none was compared.", "The relaxed crystal is itself among the listed phases, one from the Materials Project.", "With spin–orbit coupling a gap in r²SCAN is usually too narrow, so it needn't be nearer the real one than the gap without."], "values": {"formation_energy_eV_per_atom": -1.989, "energy_above_hull_meV_per_atom": 12, "cohesive_energy_eV_per_atom": 4.93, "band_gap_eV": 4.26, "gap_is_direct": false, "least_direct_gap_eV": 4.42, "density_g_per_cm3": 3.98, "volume_Å3_per_atom": 14.25, "magnetic_order": "none", "formation_energy_with_spin_orbit_eV_per_atom": -1.948, "band_gap_with_spin_orbit_eV": 3.6, "least_direct_gap_with_spin_orbit_eV": 3.65, "dimensions_of_bonding": 3, "is_polar": false, "nearest_neighbours_Å": {"C–O": 1.24, "P–O": 1.52, "Bi–O": 2.26, "Na–O": 2.3}, "neighbours": {"Na": "6 O (5 at 2.30 to 2.43 and 1 at 2.80 Å)", "Bi": "7 O (5 at 2.26 to 2.35 and 2 at 2.79 to 3.04 Å) [2 more O at 3.27 Å]", "C": "3 O (1 at 1.24, 1 at 1.31 and 1 at 1.32 Å)", "P": "4 O (1 at 1.52, 2 at 1.55 and 1 at 1.57 Å)", "O1 and O4": "1 C at 1.31 to 1.32 Å, 1 Bi at 2.26 to 2.35 Å and 2 Na at 2.38 to 2.43 Å", "O2": "1 C at 1.24 Å and 2 Na at 2.30 Å", "O3": "1 P at 1.52 Å, 2 Na at 2.37 Å and 1 Bi at 2.79 Å", "O5": "1 P at 1.57 Å, 2 Bi at 2.34 and 3.04 Å and 2 Na at 2.80 Å", "O6": "1 P at 1.55 Å, 1 Bi at 2.30 Å and 1 Na at 2.40 Å"}, "shortest_distances_of_other_pairs_Å": {"Bi–C": 2.75, "Bi–P": 3.14, "Na–Na": 3.28, "Na–Bi": 3.47}, "lowest_mixture_of_other_formulas": [{"formula": "Na3Bi(PO4)2", "space_group": "P2_1/c", "share_of_atoms": 0.583, "formation_energy_eV_per_atom": -2.289, "structure_is_from": "the Materials Project"}, {"formula": "NaBi(CO3)2", "space_group": "P2_1", "share_of_atoms": 0.417, "formation_energy_eV_per_atom": -1.598, "structure_is_from": "our own calculations"}], "energy_above_that_mixture_meV_per_atom": 12}, "structure": {"cell": {"a": 5.303, "b": 6.898, "c": 9.351, "beta": 90.54}, "sites": [["Na", "4f", 0.2607, 0.012, 0.2087], ["Bi", "2e", 0.1958, 0.25, 0.6107], ["C", "2e", 0.2386, 0.25, 0.9035], ["P", "2e", 0.7375, 0.25, 0.3958], ["O", "2e", 0.0241, 0.25, 0.8314], ["O", "2e", 0.2484, 0.25, 0.0361], ["O", "2e", 0.4604, 0.25, 0.3536], ["O", "2e", 0.4392, 0.25, 0.8225], ["O", "2e", 0.7616, 0.25, 0.5636], ["O", "4f", 0.1187, 0.5712, 0.6608]], "relaxed_in": "r²SCAN", "before_relaxation": {"source": "a calculated one from the Materials Project", "space_group": "P2_1/m", "cell": {"a": 5.246, "b": 6.895, "c": 9.341, "beta": 91.22}, "sites": [["Na", "4f", 0.2497, 0.0122, 0.2085], ["Bi", "2e", 0.2041, 0.25, 0.6108], ["C", "2e", 0.2514, 0.25, 0.9046], ["P", "2e", 0.7304, 0.25, 0.3962], ["O", "2e", 0.032, 0.25, 0.8329], ["O", "2e", 0.2657, 0.25, 0.0379], ["O", "2e", 0.4485, 0.25, 0.3564], ["O", "2e", 0.4525, 0.25, 0.8227], ["O", "2e", 0.7605, 0.25, 0.5637], ["O", "4f", 0.1281, 0.5715, 0.6617]]}}, "notes_on_the_results": {"notes": ["Through its 6 O, Na shares faces with 1 Na and 1 Bi, edges with 1 Na and 1 Bi, and corners with 1 Bi, 3 C and 3 P. Through its 7 O, Bi shares faces with 2 Na, edges with 2 Na, 1 C and 1 P, and corners with 2 Na, 2 Bi and 3 P. Through its 3 O, C shares an edge with 1 Bi, and corners with 6 Na. Through its 4 O, P shares an edge with 1 Bi, and corners with 6 Na and 3 Bi.", "The formation energy is relative to bcc Na, rhombohedral Bi, graphite, black P (measured enthalpies usually start from red P or else from white P, which lies higher) and O₂ molecules.", "No moments survive from a start with parallel spins.", "The band gap is indirect, from the zone-boundary point k = (0.5, 0.5, 0) to the zone-boundary point k = (0.5, 0, −0.5). The least direct gap lies at the zone-boundary point k = (0.5, 0.5, −0.5). Here k is in the reciprocal axes of the conventional cell.", "Without spin–orbit coupling, a wide gap in r²SCAN of an oxide of Bi is typically within about 10% of the measured edge of absorption."]}, "run_times": {"relaxation_and_ground_state": ["The learned potential PET-MAD, first guess at the structure, which DFT may not use (24 atoms): 17 s on 4 vCPUs (AMD EPYC).", "r²SCAN single point, 2 runs (24 atoms): 6 s (36 k-points, spin-polarised) and 7 s (120 k-points) on 16 vCPUs (AMD EPYC).", "r²SCAN single point (24 atoms, 24 k-points): 6 s on 4 vCPUs (AMD EPYC).", "r²SCAN relaxation (24 atoms, 36 k-points, 6 steps): 12 s on 16 vCPUs (Intel Xeon).", "r²SCAN single point with band energies, 2 runs (24 atoms, 36 k-points): 13 s (bands at 37 k-points) and 20 s (bands at 78 k-points) on 16 vCPUs (Intel Xeon).", "r²SCAN+SOC single point with band energies, 2 runs (24 atoms, 24 k-points): 11 s (with a search for the band edges over many further k-points) and 27 s (bands at 13 k-points) on 16 vCPUs.", "Together these used 27 vCPU-minutes."]}}